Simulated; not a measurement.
{"material": "amorphous Ta₀.₈Ga₀.₂O₂.₃ on 4H-SiC", "family": "amorphous insulators on GaN and silicon carbide", "design": {"channel": "4H-SiC", "host": "Ta", "guest": "Ga", "share": 0.2, "nitrogen": 0}, "what": "one periodic stack of amorphous Ta₀.₈Ga₀.₂O₂.₃ and 4H-SiC(0001), with two interfaces", "formula": "Ga6Ta24C120H24O81Si120", "method": "Quenched from the melt with the learned potential PET-MAD, and partly relaxed in r²SCAN with the channel's inner planes held. The barriers use this stack's line-up, HSE06 edges for the channel, and dielectric-dependent PBE0 edges for the vibrating glass. The channel is two mirrored halves, whose backs are capped with hydrogen and face each other across a gap.", "check_against_measurements": {"summary": "Barriers for holes were compared with 18 photoemission values from three groups, mostly of simple oxides on GaN. A change of insulator within one group's values was 0.63 eV off, against 1.03 eV for predicting no change, but among the metal oxides alone it was hardly better than predicting no change. Barriers for electrons failed the same check (1.6 eV off, no better than no change), and oxynitrides, the interface's own dipole and the other properties are unchecked.", "properties": {"barrier for holes": {"bar": "missed, with an error in a change of 0.63 eV, where 0.5 was allowed and predicting no change gives 1.03", "least_change_taken_as_resolved": "0.65 eV"}}, "failed": {"barrier for electrons": "an error in a change of 1.63 eV, against a bar of 0.50 and 1.60 for predicting no change"}}, "known_limit": "Against 12 measured cases on GaN and SiC, ten of this method's conduction edges were within about 0.8 eV, as often high as low. MgO's was about 3 eV too low, and that of an oxide of Al and Ti 1.5 eV too high. So a change in the barrier for electrons between insulators was no better than predicting none.", "caveats": ["By our own rule, a cell is partly crystallised if its cations' strongest Bragg peak is over half a perfect crystal's. Glassy ones have 0.15 to 0.4 of it, and some lie between.", "The hybrid's gaps of these glasses can miss those of real films by about 2 eV either way. Silica's is 9.9 eV against a measured 8.9 (Afanas'ev and Stesmans, 2000), and MgO's barriers on GaN are 2.3 eV for holes and 0.1 for electrons, against a measured 1.2 and 2.8 (Supardan and colleagues, 2019)."], "quench_ps": 13.8, "partly_crystallised": false, "strongest_bragg_peak_of_the_cations": 0.199, "barriers_ev": {"electrons": 0.198, "holes": 2.443}, "r2scan_gap_at_one_k_point_ev": 2.373, "largest_force_left_ev_angstrom": 0.29, "structure_from_learned_potential": {"lattice_angstrom": [[9.228, 5.328, 0.0], [-9.228, 5.328, 0.0], [0.0, 0.0, 45.737]], "sites_fractional": [["Si", 0.0022, 0.4978, 0.5987], ["Si", 0.1683, 0.8353, 0.5987], ["Si", 0.0051, 0.0004, 0.6007], ["Si", 0.1657, 0.3305, 0.5984], ["Si", 0.3317, 0.6681, 0.6007], ["Si", 0.3347, 0.1687, 0.5961], ["Si", 0.5032, 0.5048, 0.5993], ["Si", 0.6652, 0.8343, 0.5978], ["Si", 0.4983, 0.003, 0.5995], ["Si", 0.66, 0.3283, 0.6006], ["Si", 0.8314, 0.668, 0.6004], ["Si", 0.8368, 0.1694, 0.5995], ["C", 0.1664, 0.6671, 0.5855], ["C", 0.3333, 0.0001, 0.584], ["C", 0.1656, 0.1651, 0.5847], ["C", 0.3334, 0.5016, 0.5865], ["C", 0.4982, 0.8349, 0.5861], ["C", 0.5015, 0.3376, 0.5847], ["C", 0.6686, 0.6695, 0.5846], ["C", 0.8364, 0.0011, 0.5868], ["C", 0.6677, 0.1665, 0.586], ["C", 0.8317, 0.4989, 0.5879], ["C", 0.9994, 0.8324, 0.5863], ["C", 0.0006, 0.3329, 0.5842], ["Si", 0.1668, 0.6666, 0.5443], ["Si", 0.3334, 0.9996, 0.5436], ["Si", 0.1658, 0.166, 0.5438], ["Si", 0.3333, 0.5006, 0.5447], ["Si", 0.4992, 0.8335, 0.5444], ["Si", 0.5007, 0.3346, 0.544], ["Si", 0.6672, 0.667, 0.5439], ["Si", 0.8343, 0.0004, 0.5447], ["Si", 0.6669, 0.1667, 0.5446], ["Si", 0.8326, 0.4997, 0.5451], ["Si", 0.9995, 0.8332, 0.5446], ["Si", 0.9999, 0.3332, 0.5438], ["C", 0.1667, 0.5, 0.5305], ["C", 0.3333, 0.8333, 0.5305], ["C", 0.1667, 1.0, 0.5305], ["C", 0.3333, 0.3333, 0.5305], ["C", 0.5, 0.6667, 0.5305], ["C", 0.5, 0.1667, 0.5305], ["C", 0.6667, 0.5, 0.5305], ["C", 0.8333, 0.8333, 0.5305], ["C", 0.6667, 1.0, 0.5305], ["C", 0.8333, 0.3333, 0.5305], ["C", 0.0, 0.6667, 0.5305], ["C", 0.0, 0.1667, 0.5305], ["Si", 0.1667, 0.5, 0.4891], ["Si", 0.3333, 0.8333, 0.4891], ["Si", 0.1667, 1.0, 0.4891], ["Si", 0.3333, 0.3333, 0.4891], ["Si", 0.5, 0.6667, 0.4891], ["Si", 0.5, 0.1667, 0.4891], ["Si", 0.6667, 0.5, 0.4891], ["Si", 0.8333, 0.8333, 0.4891], ["Si", 0.6667, 1.0, 0.4891], ["Si", 0.8333, 0.3333, 0.4891], ["Si", 0.0, 0.6667, 0.4891], ["Si", 0.0, 0.1667, 0.4891], ["C", 0.1667, 0.6667, 0.4753], ["C", 0.3333, 0.0, 0.4753], ["C", 0.1667, 0.1667, 0.4753], ["C", 0.3333, 0.5, 0.4753], ["C", 0.5, 0.8333, 0.4753], ["C", 0.5, 0.3333, 0.4753], ["C", 0.6667, 0.6667, 0.4753], ["C", 0.8333, 0.0, 0.4753], ["C", 0.6667, 0.1667, 0.4753], ["C", 0.8333, 0.5, 0.4753], ["C", 0.0, 0.8333, 0.4753], ["C", 0.0, 0.3333, 0.4753], ["Si", 0.1667, 0.6667, 0.434], ["Si", 0.3333, 0.0, 0.434], ["Si", 0.1667, 0.1667, 0.434], ["Si", 0.3333, 0.5, 0.434], ["Si", 0.5, 0.8333, 0.434], ["Si", 0.5, 0.3333, 0.434], ["Si", 0.6667, 0.6667, 0.434], ["Si", 0.8333, 0.0, 0.434], ["Si", 0.6667, 0.1667, 0.434], ["Si", 0.8333, 0.5, 0.434], ["Si", 0.0, 0.8333, 0.434], ["Si", 0.0, 0.3333, 0.434], ["C", 1.0, 0.5, 0.4204], ["C", 0.1667, 0.8333, 0.4204], ["C", 0.0, 0.0, 0.4204], ["C", 0.1667, 0.3333, 0.4204], ["C", 0.3333, 0.6667, 0.4204], ["C", 0.3333, 0.1667, 0.4204], ["C", 0.5, 0.5, 0.4204], ["C", 0.6667, 0.8333, 0.4204], ["C", 0.5, 1.0, 0.4204], ["C", 0.6667, 0.3333, 0.4204], ["C", 0.8333, 0.6667, 0.4204], ["C", 0.8333, 0.1667, 0.4204], ["Si", 1.0, 0.5, 0.379], ["Si", 0.1667, 0.8333, 0.379], ["Si", 0.0, 0.0, 0.379], ["Si", 0.1667, 0.3333, 0.379], ["Si", 0.3333, 0.6667, 0.379], ["Si", 0.3333, 0.1667, 0.379], ["Si", 0.5, 0.5, 0.379], ["Si", 0.6667, 0.8333, 0.379], ["Si", 0.5, 1.0, 0.379], ["Si", 0.6667, 0.3333, 0.379], ["Si", 0.8333, 0.6667, 0.379], ["Si", 0.8333, 0.1667, 0.379], ["C", 0.1667, 0.6667, 0.3652], ["C", 0.3333, 0.0, 0.3652], ["C", 0.1667, 0.1667, 0.3652], ["C", 0.3333, 0.5, 0.3652], ["C", 0.5, 0.8333, 0.3652], ["C", 0.5, 0.3333, 0.3652], ["C", 0.6667, 0.6667, 0.3652], ["C", 0.8333, 0.0, 0.3652], ["C", 0.6667, 0.1667, 0.3652], ["C", 0.8333, 0.5, 0.3652], ["C", 0.0, 0.8333, 0.3652], ["C", 0.0, 0.3333, 0.3652], ["H", 0.1667, 0.6667, 0.3418], ["H", 0.3333, 0.0, 0.3418], ["H", 0.1667, 0.1667, 0.3418], ["H", 0.3333, 0.5, 0.3418], ["H", 0.5, 0.8333, 0.3418], ["H", 0.5, 0.3333, 0.3418], ["H", 0.6667, 0.6667, 0.3418], ["H", 0.8333, 0.0, 0.3418], ["H", 0.6667, 0.1667, 0.3418], ["H", 0.8333, 0.5, 0.3418], ["H", 0.0, 0.8333, 0.3418], ["H", 0.0, 0.3333, 0.3418], ["Si", 0.0003, 0.5042, 0.9995], ["Si", 0.1662, 0.8354, 0.0009], ["Si", 0.9985, 0.0032, 0.0005], ["Si", 0.1705, 0.3418, 0.9991], ["Si", 0.3376, 0.6742, 0.0007], ["Si", 0.3336, 0.1731, 0.9996], ["Si", 0.5014, 0.5026, 0.0002], ["Si", 0.6644, 0.8385, 0.9985], ["Si", 0.4973, 0.0015, 0.0014], ["Si", 0.6658, 0.3332, 0.9982], ["Si", 0.8342, 0.6701, 0.9999], ["Si", 0.8319, 0.1734, 0.9977], ["C", 0.1682, 0.6701, 0.0139], ["C", 0.3312, 0.0045, 0.0135], ["C", 0.166, 0.1718, 0.0129], ["C", 0.3357, 0.5053, 0.0139], ["C", 0.5011, 0.8369, 0.0147], ["C", 0.5013, 0.3359, 0.0136], ["C", 0.6673, 0.6716, 0.0125], ["C", 0.832, 0.0045, 0.0123], ["C", 0.6657, 0.1687, 0.0136], ["C", 0.8324, 0.5018, 0.0128], ["C", 0.0001, 0.8368, 0.0144], ["C", 0.0013, 0.3369, 0.0128], ["Si", 0.1668, 0.667, 0.0551], ["Si", 0.3329, 0.0011, 0.055], ["Si", 0.1665, 0.1678, 0.0547], ["Si", 0.3335, 0.5007, 0.055], ["Si", 0.5005, 0.8337, 0.0554], ["Si", 0.5005, 0.3335, 0.0548], ["Si", 0.6668, 0.6677, 0.0545], ["Si", 0.8327, 0.0009, 0.0543], ["Si", 0.6669, 0.1673, 0.0547], ["Si", 0.833, 0.4999, 0.0544], ["Si", 1.0, 0.8337, 0.0552], ["Si", 0.0002, 0.3337, 0.0544], ["C", 0.1667, 0.5, 0.0687], ["C", 0.3333, 0.8333, 0.0687], ["C", 0.1667, 1.0, 0.0687], ["C", 0.3333, 0.3333, 0.0687], ["C", 0.5, 0.6667, 0.0687], ["C", 0.5, 0.1667, 0.0687], ["C", 0.6667, 0.5, 0.0687], ["C", 0.8333, 0.8333, 0.0687], ["C", 0.6667, 1.0, 0.0687], ["C", 0.8333, 0.3333, 0.0687], ["C", 0.0, 0.6667, 0.0687], ["C", 0.0, 0.1667, 0.0687], ["Si", 0.1667, 0.5, 0.1101], ["Si", 0.3333, 0.8333, 0.1101], ["Si", 0.1667, 1.0, 0.1101], ["Si", 0.3333, 0.3333, 0.1101], ["Si", 0.5, 0.6667, 0.1101], ["Si", 0.5, 0.1667, 0.1101], ["Si", 0.6667, 0.5, 0.1101], ["Si", 0.8333, 0.8333, 0.1101], ["Si", 0.6667, 1.0, 0.1101], ["Si", 0.8333, 0.3333, 0.1101], ["Si", 0.0, 0.6667, 0.1101], ["Si", 0.0, 0.1667, 0.1101], ["C", 0.1667, 0.6667, 0.1239], ["C", 0.3333, 0.0, 0.1239], ["C", 0.1667, 0.1667, 0.1239], ["C", 0.3333, 0.5, 0.1239], ["C", 0.5, 0.8333, 0.1239], ["C", 0.5, 0.3333, 0.1239], ["C", 0.6667, 0.6667, 0.1239], ["C", 0.8333, 0.0, 0.1239], ["C", 0.6667, 0.1667, 0.1239], ["C", 0.8333, 0.5, 0.1239], ["C", 0.0, 0.8333, 0.1239], ["C", 0.0, 0.3333, 0.1239], ["Si", 0.1667, 0.6667, 0.1652], ["Si", 0.3333, 0.0, 0.1652], ["Si", 0.1667, 0.1667, 0.1652], ["Si", 0.3333, 0.5, 0.1652], ["Si", 0.5, 0.8333, 0.1652], ["Si", 0.5, 0.3333, 0.1652], ["Si", 0.6667, 0.6667, 0.1652], ["Si", 0.8333, 0.0, 0.1652], ["Si", 0.6667, 0.1667, 0.1652], ["Si", 0.8333, 0.5, 0.1652], ["Si", 0.0, 0.8333, 0.1652], ["Si", 0.0, 0.3333, 0.1652], ["C", 1.0, 0.5, 0.1788], ["C", 0.1667, 0.8333, 0.1788], ["C", 0.0, 0.0, 0.1788], ["C", 0.1667, 0.3333, 0.1788], ["C", 0.3333, 0.6667, 0.1788], ["C", 0.3333, 0.1667, 0.1788], ["C", 0.5, 0.5, 0.1788], ["C", 0.6667, 0.8333, 0.1788], ["C", 0.5, 1.0, 0.1788], ["C", 0.6667, 0.3333, 0.1788], ["C", 0.8333, 0.6667, 0.1788], ["C", 0.8333, 0.1667, 0.1788], ["Si", 1.0, 0.5, 0.2202], ["Si", 0.1667, 0.8333, 0.2202], ["Si", 0.0, 0.0, 0.2202], ["Si", 0.1667, 0.3333, 0.2202], ["Si", 0.3333, 0.6667, 0.2202], ["Si", 0.3333, 0.1667, 0.2202], ["Si", 0.5, 0.5, 0.2202], ["Si", 0.6667, 0.8333, 0.2202], ["Si", 0.5, 1.0, 0.2202], ["Si", 0.6667, 0.3333, 0.2202], ["Si", 0.8333, 0.6667, 0.2202], ["Si", 0.8333, 0.1667, 0.2202], ["C", 0.1667, 0.6667, 0.234], ["C", 0.3333, 0.0, 0.234], ["C", 0.1667, 0.1667, 0.234], ["C", 0.3333, 0.5, 0.234], ["C", 0.5, 0.8333, 0.234], ["C", 0.5, 0.3333, 0.234], ["C", 0.6667, 0.6667, 0.234], ["C", 0.8333, 0.0, 0.234], ["C", 0.6667, 0.1667, 0.234], ["C", 0.8333, 0.5, 0.234], ["C", 0.0, 0.8333, 0.234], ["C", 0.0, 0.3333, 0.234], ["H", 0.1667, 0.6667, 0.2574], ["H", 0.3333, 0.0, 0.2574], ["H", 0.1667, 0.1667, 0.2574], ["H", 0.3333, 0.5, 0.2574], ["H", 0.5, 0.8333, 0.2574], ["H", 0.5, 0.3333, 0.2574], ["H", 0.6667, 0.6667, 0.2574], ["H", 0.8333, 0.0, 0.2574], ["H", 0.6667, 0.1667, 0.2574], ["H", 0.8333, 0.5, 0.2574], ["H", 0.0, 0.8333, 0.2574], ["H", 0.0, 0.3333, 0.2574], ["O", 0.8171, 0.6771, 0.6369], ["O", 0.8271, 0.1838, 0.9626], ["Ta", 0.3572, 0.5587, 0.7032], ["O", 0.1377, 0.976, 0.9132], ["Ta", 0.7942, 0.0071, 0.7141], ["O", 0.961, 0.1859, 0.7897], ["Ta", 0.6653, 0.8152, 0.7736], ["O", 0.201, 0.9088, 0.8615], ["O", 0.9128, 0.4024, 0.7954], ["Ga", 0.7784, 0.0285, 0.8791], ["Ta", 0.0742, 0.3076, 0.895], ["Ta", 0.0109, 0.3364, 0.6588], ["O", 0.8541, 0.191, 0.7325], ["O", 0.2892, 0.1665, 0.6813], ["O", 0.3968, 0.3035, 0.8536], ["O", 0.9868, 0.1386, 0.6875], ["O", 0.7818, 0.133, 0.8453], ["Ga", 0.4444, 0.4638, 0.7664], ["O", 0.6622, 0.0559, 0.6947], ["O", 0.2585, 0.7355, 0.8212], ["O", 0.6526, 0.8656, 0.9003], ["O", 0.7569, 0.5633, 0.7967], ["O", 0.5757, 0.1282, 0.7408], ["O", 0.6619, 0.3253, 0.9628], ["Ta", 0.0072, 0.0367, 0.7863], ["O", 0.1498, 0.3148, 0.6336], ["O", 0.0665, 0.9074, 0.7033], ["O", 0.4513, 0.7452, 0.7793], ["O", 0.0235, 0.9977, 0.6367], ["O", 0.4763, 0.3062, 0.9096], ["O", 0.1033, 0.3107, 0.8544], ["O", 0.1773, 0.8384, 0.6343], ["O", 0.1629, 0.1475, 0.8148], ["O", 0.7782, 0.4224, 0.7402], ["Ga", 0.1773, 0.5316, 0.9479], ["O", 0.3545, 0.5495, 0.8531], ["O", 0.487, 0.8356, 0.8486], ["Ga", 0.4729, 0.939, 0.7198], ["O", 0.5257, 0.532, 0.6343], ["O", 0.8579, 0.1859, 0.6351], ["O", 0.9257, 0.7476, 0.8469], ["O", 0.3874, 0.7646, 0.9084], ["O", 0.6303, 0.2129, 0.7952], ["O", 0.886, 0.3558, 0.6855], ["Ta", 0.267, 0.3284, 0.8337], ["O", 0.4841, 0.0117, 0.6351], ["O", 0.0163, 0.4821, 0.6343], ["Ta", 0.7364, 0.6442, 0.8344], ["O", 0.6065, 0.7067, 0.814], ["O", 0.3415, 0.6828, 0.9643], ["O", 0.6572, 0.8264, 0.634], ["O", 0.3586, 0.0132, 0.8066], ["O", 0.4785, 0.9802, 0.9662], ["O", 0.3768, 0.9734, 0.6851], ["O", 0.6415, 0.6679, 0.8672], ["O", 0.1269, 0.4873, 0.9096], ["O", 0.4942, 0.489, 0.9646], ["Ta", 0.6742, 0.6963, 0.6587], ["O", 0.7349, 0.3344, 0.9001], ["O", 0.1545, 0.8308, 0.9645], ["Ta", 0.739, 0.265, 0.7138], ["O", 0.6099, 0.8813, 0.7355], ["O", 0.529, 0.5794, 0.6884], ["Ta", 0.3602, 0.9284, 0.8421], ["O", 0.8558, 0.9499, 0.7506], ["Ta", 0.7917, 0.1821, 0.8063], ["Ta", 0.8759, 0.5268, 0.7734], ["O", 0.612, 0.6311, 0.7579], ["Ga", 0.1339, 0.8755, 0.739], ["Ta", 0.4825, 0.6772, 0.8853], ["O", 0.5048, 0.1111, 0.8602], ["O", 0.3411, 0.1694, 0.6312], ["Ta", 0.3707, 0.347, 0.9369], ["O", 0.6822, 0.4549, 0.8497], ["O", 0.0231, 0.6997, 0.7582], ["Ta", 0.2684, 0.7847, 0.6645], ["O", 0.9036, 0.7488, 0.9074], ["O", 0.1341, 0.0227, 0.7608], ["O", 0.0124, 0.5111, 0.964], ["O", 0.3872, 0.7486, 0.6996], ["O", 0.8587, 0.8626, 0.8007], ["O", 0.8835, 0.1854, 0.9039], ["O", 0.9407, 0.0023, 0.8712], ["Ta", 0.0948, 0.048, 0.6763], ["O", 0.3233, 0.4685, 0.7386], ["O", 0.5879, 0.2693, 0.691], ["Ta", 0.4004, 0.6804, 0.8177], ["Ta", 0.0206, 0.8873, 0.8793], ["O", 0.3294, 0.9414, 0.7459], ["Ta", 0.5818, 0.3002, 0.8767], ["Ta", 0.4583, 0.1275, 0.7725], ["O", 0.1961, 0.2545, 0.9121], ["Ta", 0.5301, 0.8892, 0.9361], ["O", 0.6072, 0.0663, 0.9179], ["O", 0.1165, 0.6758, 0.6854], ["O", 0.3245, 0.6798, 0.6365], ["O", 0.627, 0.2997, 0.6355], ["O", 0.646, 0.8453, 0.9627], ["O", 0.8507, 0.6886, 0.9643], ["Ga", 0.7306, 0.2425, 0.9366], ["O", 0.1906, 0.4426, 0.6829], ["O", 0.4349, 0.2861, 0.7675], ["O", 0.4259, 0.5315, 0.9122], ["O", 0.1949, 0.369, 0.9628], ["Ta", 0.0104, 0.8463, 0.9435], ["O", 0.776, 0.8491, 0.6868], ["O", 0.3303, 0.1939, 0.9638], ["Ta", 0.4636, 0.1562, 0.6603], ["O", 0.9961, 0.9914, 0.9641], ["O", 0.6834, 0.9954, 0.7918], ["O", 0.3461, 0.4662, 0.8012]]}, "structure_after_r2scan": {"lattice_angstrom": [[9.228, 5.328, 0.0], [-9.228, 5.328, 0.0], [0.0, 0.0, 45.737]], "sites_fractional": [["Si", 0.9976, 0.4982, 0.5965], ["Si", 0.1671, 0.8328, 0.5996], ["Si", 0.0047, 0.9992, 0.6021], ["Si", 0.1657, 0.335, 0.5979], ["Si", 0.3322, 0.6676, 0.5992], ["Si", 0.3346, 0.1679, 0.5976], ["Si", 0.5004, 0.5005, 0.5981], ["Si", 0.6653, 0.8319, 0.599], ["Si", 0.5006, 0.0013, 0.5983], ["Si", 0.6588, 0.3259, 0.6006], ["Si", 0.8297, 0.6638, 0.5996], ["Si", 0.8405, 0.1735, 0.6009], ["C", 0.1667, 0.6679, 0.5853], ["C", 0.332, 0.9984, 0.5849], ["C", 0.1655, 0.1659, 0.5861], ["C", 0.3339, 0.5024, 0.5856], ["C", 0.4997, 0.8334, 0.5859], ["C", 0.4998, 0.3341, 0.5847], ["C", 0.6676, 0.668, 0.5846], ["C", 0.8362, 0.001, 0.5884], ["C", 0.6695, 0.1663, 0.5861], ["C", 0.8275, 0.4966, 0.5864], ["C", 0.9995, 0.8315, 0.5871], ["C", 0.0005, 0.334, 0.5835], ["Si", 0.1672, 0.6673, 0.544], ["Si", 0.3327, 0.9992, 0.5439], ["Si", 0.1658, 0.166, 0.5444], ["Si", 0.3333, 0.5006, 0.5441], ["Si", 0.4999, 0.8332, 0.5442], ["Si", 0.5004, 0.3336, 0.5439], ["Si", 0.6672, 0.667, 0.5439], ["Si", 0.8343, 0.0005, 0.5453], ["Si", 0.6677, 0.167, 0.5446], ["Si", 0.8311, 0.4988, 0.5445], ["Si", 0.9998, 0.8331, 0.5448], ["Si", 0.9996, 0.3329, 0.5434], ["C", 0.1667, 0.5, 0.5305], ["C", 0.3333, 0.8333, 0.5305], ["C", 0.1667, 1.0, 0.5305], ["C", 0.3333, 0.3333, 0.5305], ["C", 0.5, 0.6667, 0.5305], ["C", 0.5, 0.1667, 0.5305], ["C", 0.6667, 0.5, 0.5305], ["C", 0.8333, 0.8333, 0.5305], ["C", 0.6667, 1.0, 0.5305], ["C", 0.8333, 0.3333, 0.5305], ["C", 0.0, 0.6667, 0.5305], ["C", 0.0, 0.1667, 0.5305], ["Si", 0.1667, 0.5, 0.4891], ["Si", 0.3333, 0.8333, 0.4891], ["Si", 0.1667, 1.0, 0.4891], ["Si", 0.3333, 0.3333, 0.4891], ["Si", 0.5, 0.6667, 0.4891], ["Si", 0.5, 0.1667, 0.4891], ["Si", 0.6667, 0.5, 0.4891], ["Si", 0.8333, 0.8333, 0.4891], ["Si", 0.6667, 1.0, 0.4891], ["Si", 0.8333, 0.3333, 0.4891], ["Si", 0.0, 0.6667, 0.4891], ["Si", 0.0, 0.1667, 0.4891], ["C", 0.1667, 0.6667, 0.4753], ["C", 0.3333, 0.0, 0.4753], ["C", 0.1667, 0.1667, 0.4753], ["C", 0.3333, 0.5, 0.4753], ["C", 0.5, 0.8333, 0.4753], ["C", 0.5, 0.3333, 0.4753], ["C", 0.6667, 0.6667, 0.4753], ["C", 0.8333, 0.0, 0.4753], ["C", 0.6667, 0.1667, 0.4753], ["C", 0.8333, 0.5, 0.4753], ["C", 0.0, 0.8333, 0.4753], ["C", 0.0, 0.3333, 0.4753], ["Si", 0.1667, 0.6667, 0.434], ["Si", 0.3333, 0.0, 0.434], ["Si", 0.1667, 0.1667, 0.434], ["Si", 0.3333, 0.5, 0.434], ["Si", 0.5, 0.8333, 0.434], ["Si", 0.5, 0.3333, 0.434], ["Si", 0.6667, 0.6667, 0.434], ["Si", 0.8333, 0.0, 0.434], ["Si", 0.6667, 0.1667, 0.434], ["Si", 0.8333, 0.5, 0.434], ["Si", 0.0, 0.8333, 0.434], ["Si", 0.0, 0.3333, 0.434], ["C", 1.0, 0.5, 0.4204], ["C", 0.1667, 0.8333, 0.4204], ["C", 0.0, 0.0, 0.4204], ["C", 0.1667, 0.3333, 0.4204], ["C", 0.3333, 0.6667, 0.4204], ["C", 0.3333, 0.1667, 0.4204], ["C", 0.5, 0.5, 0.4204], ["C", 0.6667, 0.8333, 0.4204], ["C", 0.5, 1.0, 0.4204], ["C", 0.6667, 0.3333, 0.4204], ["C", 0.8333, 0.6667, 0.4204], ["C", 0.8333, 0.1667, 0.4204], ["Si", 1.0, 0.5, 0.379], ["Si", 0.1667, 0.8333, 0.379], ["Si", 0.0, 0.0, 0.379], ["Si", 0.1667, 0.3333, 0.379], ["Si", 0.3333, 0.6667, 0.379], ["Si", 0.3333, 0.1667, 0.379], ["Si", 0.5, 0.5, 0.379], ["Si", 0.6667, 0.8333, 0.379], ["Si", 0.5, 1.0, 0.379], ["Si", 0.6667, 0.3333, 0.379], ["Si", 0.8333, 0.6667, 0.379], ["Si", 0.8333, 0.1667, 0.379], ["C", 0.1667, 0.6667, 0.3652], ["C", 0.3333, 0.0, 0.3652], ["C", 0.1667, 0.1667, 0.3652], ["C", 0.3333, 0.5, 0.3652], ["C", 0.5, 0.8333, 0.3652], ["C", 0.5, 0.3333, 0.3652], ["C", 0.6667, 0.6667, 0.3652], ["C", 0.8333, 0.0, 0.3652], ["C", 0.6667, 0.1667, 0.3652], ["C", 0.8333, 0.5, 0.3652], ["C", 0.0, 0.8333, 0.3652], ["C", 0.0, 0.3333, 0.3652], ["H", 0.1667, 0.6667, 0.3418], ["H", 0.3333, 0.0, 0.3418], ["H", 0.1667, 0.1667, 0.3418], ["H", 0.3333, 0.5, 0.3418], ["H", 0.5, 0.8333, 0.3418], ["H", 0.5, 0.3333, 0.3418], ["H", 0.6667, 0.6667, 0.3418], ["H", 0.8333, 0.0, 0.3418], ["H", 0.6667, 0.1667, 0.3418], ["H", 0.8333, 0.5, 0.3418], ["H", 0.0, 0.8333, 0.3418], ["H", 0.0, 0.3333, 0.3418], ["Si", 0.0007, 0.5003, 0.9995], ["Si", 0.1661, 0.8315, 0.0016], ["Si", 0.9983, 0.9989, 0.0004], ["Si", 0.1701, 0.3364, 0.9995], ["Si", 0.336, 0.6687, 0.0007], ["Si", 0.3331, 0.1673, 0.0007], ["Si", 0.5003, 0.4972, 0.0006], ["Si", 0.6639, 0.8333, 0.9992], ["Si", 0.4965, 0.9955, 0.0011], ["Si", 0.6646, 0.3283, 0.9984], ["Si", 0.8334, 0.6661, 0.0003], ["Si", 0.832, 0.1691, 0.9981], ["C", 0.1678, 0.6664, 0.0141], ["C", 0.3319, 0.0001, 0.0137], ["C", 0.1654, 0.1671, 0.0131], ["C", 0.3352, 0.5012, 0.0139], ["C", 0.5002, 0.8321, 0.0147], ["C", 0.5009, 0.3317, 0.014], ["C", 0.6663, 0.667, 0.0128], ["C", 0.8321, 0.0006, 0.0123], ["C", 0.6648, 0.1639, 0.0135], ["C", 0.832, 0.4978, 0.0126], ["C", 0.9999, 0.8333, 0.0146], ["C", 0.0011, 0.3331, 0.0129], ["Si", 0.1668, 0.6664, 0.0552], ["Si", 0.3332, 0.0003, 0.0552], ["Si", 0.1661, 0.1669, 0.0548], ["Si", 0.3335, 0.5003, 0.0551], ["Si", 0.5002, 0.8328, 0.0554], ["Si", 0.5005, 0.3329, 0.055], ["Si", 0.6664, 0.6668, 0.0546], ["Si", 0.8328, 0.0002, 0.0544], ["Si", 0.6665, 0.1662, 0.0546], ["Si", 0.8329, 0.4992, 0.0544], ["Si", 0.9999, 0.8333, 0.0554], ["Si", 0.0001, 0.333, 0.0544], ["C", 0.1667, 0.5, 0.0687], ["C", 0.3333, 0.8333, 0.0687], ["C", 0.1667, 1.0, 0.0687], ["C", 0.3333, 0.3333, 0.0687], ["C", 0.5, 0.6667, 0.0687], ["C", 0.5, 0.1667, 0.0687], ["C", 0.6667, 0.5, 0.0687], ["C", 0.8333, 0.8333, 0.0687], ["C", 0.6667, 1.0, 0.0687], ["C", 0.8333, 0.3333, 0.0687], ["C", 0.0, 0.6667, 0.0687], ["C", 0.0, 0.1667, 0.0687], ["Si", 0.1667, 0.5, 0.1101], ["Si", 0.3333, 0.8333, 0.1101], ["Si", 0.1667, 1.0, 0.1101], ["Si", 0.3333, 0.3333, 0.1101], ["Si", 0.5, 0.6667, 0.1101], ["Si", 0.5, 0.1667, 0.1101], ["Si", 0.6667, 0.5, 0.1101], ["Si", 0.8333, 0.8333, 0.1101], ["Si", 0.6667, 1.0, 0.1101], ["Si", 0.8333, 0.3333, 0.1101], ["Si", 0.0, 0.6667, 0.1101], ["Si", 0.0, 0.1667, 0.1101], ["C", 0.1667, 0.6667, 0.1239], ["C", 0.3333, 0.0, 0.1239], ["C", 0.1667, 0.1667, 0.1239], ["C", 0.3333, 0.5, 0.1239], ["C", 0.5, 0.8333, 0.1239], ["C", 0.5, 0.3333, 0.1239], ["C", 0.6667, 0.6667, 0.1239], ["C", 0.8333, 0.0, 0.1239], ["C", 0.6667, 0.1667, 0.1239], ["C", 0.8333, 0.5, 0.1239], ["C", 0.0, 0.8333, 0.1239], ["C", 0.0, 0.3333, 0.1239], ["Si", 0.1667, 0.6667, 0.1652], ["Si", 0.3333, 0.0, 0.1652], ["Si", 0.1667, 0.1667, 0.1652], ["Si", 0.3333, 0.5, 0.1652], ["Si", 0.5, 0.8333, 0.1652], ["Si", 0.5, 0.3333, 0.1652], ["Si", 0.6667, 0.6667, 0.1652], ["Si", 0.8333, 0.0, 0.1652], ["Si", 0.6667, 0.1667, 0.1652], ["Si", 0.8333, 0.5, 0.1652], ["Si", 0.0, 0.8333, 0.1652], ["Si", 0.0, 0.3333, 0.1652], ["C", 1.0, 0.5, 0.1788], ["C", 0.1667, 0.8333, 0.1788], ["C", 0.0, 0.0, 0.1788], ["C", 0.1667, 0.3333, 0.1788], ["C", 0.3333, 0.6667, 0.1788], ["C", 0.3333, 0.1667, 0.1788], ["C", 0.5, 0.5, 0.1788], ["C", 0.6667, 0.8333, 0.1788], ["C", 0.5, 1.0, 0.1788], ["C", 0.6667, 0.3333, 0.1788], ["C", 0.8333, 0.6667, 0.1788], ["C", 0.8333, 0.1667, 0.1788], ["Si", 1.0, 0.5, 0.2202], ["Si", 0.1667, 0.8333, 0.2202], ["Si", 0.0, 0.0, 0.2202], ["Si", 0.1667, 0.3333, 0.2202], ["Si", 0.3333, 0.6667, 0.2202], ["Si", 0.3333, 0.1667, 0.2202], ["Si", 0.5, 0.5, 0.2202], ["Si", 0.6667, 0.8333, 0.2202], ["Si", 0.5, 1.0, 0.2202], ["Si", 0.6667, 0.3333, 0.2202], ["Si", 0.8333, 0.6667, 0.2202], ["Si", 0.8333, 0.1667, 0.2202], ["C", 0.1667, 0.6667, 0.234], ["C", 0.3333, 0.0, 0.234], ["C", 0.1667, 0.1667, 0.234], ["C", 0.3333, 0.5, 0.234], ["C", 0.5, 0.8333, 0.234], ["C", 0.5, 0.3333, 0.234], ["C", 0.6667, 0.6667, 0.234], ["C", 0.8333, 0.0, 0.234], ["C", 0.6667, 0.1667, 0.234], ["C", 0.8333, 0.5, 0.234], ["C", 0.0, 0.8333, 0.234], ["C", 0.0, 0.3333, 0.234], ["H", 0.1667, 0.6667, 0.2574], ["H", 0.3333, 0.0, 0.2574], ["H", 0.1667, 0.1667, 0.2574], ["H", 0.3333, 0.5, 0.2574], ["H", 0.5, 0.8333, 0.2574], ["H", 0.5, 0.3333, 0.2574], ["H", 0.6667, 0.6667, 0.2574], ["H", 0.8333, 0.0, 0.2574], ["H", 0.6667, 0.1667, 0.2574], ["H", 0.8333, 0.5, 0.2574], ["H", 0.0, 0.8333, 0.2574], ["H", 0.0, 0.3333, 0.2574], ["O", 0.8118, 0.6605, 0.6362], ["O", 0.8285, 0.1784, 0.9628], ["Ta", 0.3461, 0.5139, 0.7049], ["O", 0.1329, 0.9537, 0.9121], ["Ta", 0.7965, 0.9541, 0.7168], ["O", 0.9561, 0.1212, 0.7907], ["Ta", 0.6477, 0.7537, 0.7745], ["O", 0.1988, 0.8552, 0.8635], ["O", 0.9133, 0.3455, 0.7965], ["Ga", 0.787, 0.9902, 0.8793], ["Ta", 0.0761, 0.2834, 0.8953], ["Ta", 0.029, 0.3766, 0.658], ["O", 0.8513, 0.1364, 0.7354], ["O", 0.2873, 0.1124, 0.6832], ["O", 0.3773, 0.2427, 0.8558], ["O", 0.001, 0.042, 0.7011], ["O", 0.7795, 0.0881, 0.8456], ["Ga", 0.4341, 0.4048, 0.7673], ["O", 0.6685, 0.0054, 0.6961], ["O", 0.2493, 0.6809, 0.8233], ["O", 0.6526, 0.8386, 0.9016], ["O", 0.7617, 0.5123, 0.7986], ["O", 0.5708, 0.0741, 0.7409], ["O", 0.6561, 0.314, 0.963], ["Ta", 0.9966, 0.9675, 0.7877], ["O", 0.1588, 0.346, 0.6331], ["O", 0.0976, 0.8249, 0.6988], ["O", 0.4373, 0.6865, 0.7796], ["O", 0.0251, 0.9922, 0.6383], ["O", 0.4744, 0.2775, 0.9108], ["O", 0.0996, 0.2684, 0.8545], ["O", 0.1716, 0.8292, 0.6371], ["O", 0.1534, 0.0829, 0.8159], ["O", 0.7716, 0.3626, 0.7423], ["Ga", 0.174, 0.5159, 0.9476], ["O", 0.3572, 0.5055, 0.8546], ["O", 0.4833, 0.7873, 0.8483], ["Ga", 0.4728, 0.8904, 0.7193], ["O", 0.5131, 0.5145, 0.6334], ["O", 0.873, 0.2061, 0.6359], ["O", 0.9215, 0.6874, 0.8494], ["O", 0.3891, 0.7407, 0.907], ["O", 0.6273, 0.1579, 0.795], ["O", 0.89, 0.3081, 0.6885], ["Ta", 0.2529, 0.2667, 0.8339], ["O", 0.4918, 0.0041, 0.6342], ["O", 0.9982, 0.4965, 0.6319], ["Ta", 0.7351, 0.6041, 0.835], ["O", 0.5928, 0.6513, 0.8144], ["O", 0.3387, 0.6723, 0.9639], ["O", 0.6535, 0.8117, 0.6353], ["O", 0.3539, 0.9598, 0.8074], ["O", 0.475, 0.9657, 0.966], ["O", 0.3897, 0.9348, 0.6843], ["O", 0.6513, 0.6462, 0.8677], ["O", 0.1215, 0.4625, 0.9095], ["O", 0.4934, 0.4778, 0.965], ["Ta", 0.6626, 0.6689, 0.6575], ["O", 0.731, 0.3036, 0.9], ["O", 0.1561, 0.8264, 0.9651], ["Ta", 0.739, 0.2102, 0.7149], ["O", 0.6015, 0.8227, 0.7362], ["O", 0.5172, 0.5466, 0.6878], ["Ta", 0.3581, 0.8809, 0.8436], ["O", 0.8414, 0.8831, 0.7536], ["Ta", 0.79, 0.127, 0.8063], ["Ta", 0.8743, 0.4696, 0.7748], ["O", 0.6044, 0.5704, 0.7598], ["Ga", 0.1342, 0.8119, 0.7391], ["Ta", 0.4876, 0.6521, 0.885], ["O", 0.4972, 0.0647, 0.8613], ["O", 0.3441, 0.1631, 0.6328], ["Ta", 0.3746, 0.3306, 0.9377], ["O", 0.6597, 0.4103, 0.8506], ["O", 0.0246, 0.6367, 0.7582], ["Ta", 0.2517, 0.7515, 0.6654], ["O", 0.9073, 0.7169, 0.9094], ["O", 0.1176, 0.9496, 0.7609], ["O", 0.015, 0.5066, 0.964], ["O", 0.3585, 0.6989, 0.7021], ["O", 0.8519, 0.8, 0.805], ["O", 0.8899, 0.147, 0.9038], ["O", 0.9336, 0.9502, 0.8689], ["Ta", 0.0978, 0.9808, 0.677], ["O", 0.3199, 0.4207, 0.7399], ["O", 0.5942, 0.2248, 0.6916], ["Ta", 0.3859, 0.6222, 0.8185], ["Ta", 0.0173, 0.841, 0.8794], ["O", 0.3288, 0.8863, 0.7472], ["Ta", 0.5703, 0.2568, 0.8777], ["Ta", 0.4532, 0.0717, 0.7732], ["O", 0.197, 0.2344, 0.9137], ["Ta", 0.5235, 0.8669, 0.9366], ["O", 0.6048, 0.0451, 0.9189], ["O", 0.1065, 0.5788, 0.679], ["O", 0.3259, 0.6808, 0.636], ["O", 0.626, 0.2942, 0.6359], ["O", 0.6447, 0.8343, 0.9632], ["O", 0.8482, 0.6831, 0.9648], ["Ga", 0.7199, 0.2231, 0.9379], ["O", 0.1817, 0.3855, 0.686], ["O", 0.424, 0.2275, 0.7693], ["O", 0.4296, 0.5098, 0.9126], ["O", 0.1951, 0.3589, 0.9631], ["Ta", 0.0113, 0.8372, 0.9443], ["O", 0.7705, 0.799, 0.6884], ["O", 0.3293, 0.1795, 0.9647], ["Ta", 0.4695, 0.1358, 0.6595], ["O", 0.9979, 0.9856, 0.964], ["O", 0.6766, 0.9363, 0.7935], ["O", 0.3342, 0.4079, 0.8022]]}, "definitions": "The barrier for holes is the channel's valence edge less the insulator's, and that for electrons is the insulator's conduction edge less the channel's. By our own rule, the glass's valence edge passes over one filled level for every 20 anions, which in oxides usually puts it 0.2 to 0.7 eV under the highest, and with nitrogen can put it further. Its conduction edge passes over up to as many empty levels that are spread over fewer than ten atoms.", "run_times": ["r²SCAN and HSE06 on the channel's crystal (8 atoms): 8 s on 16 vCPUs (Intel Xeon).", "melt, quench and vibrations of the glass with PET-MAD, 6 runs (99 atoms): 1,839 to 2,091 s each on 4 vCPUs (AMD EPYC).", "r²SCAN relaxation of the glass in the DFT code, 6 runs (99 atoms): 209 to 669 s each on 16 vCPUs (AMD EPYC, Intel Xeon).", "levels of the glass in the DFT code, once with HSE06 and twice with dielectric-dependent PBE0, 6 runs (99 atoms): 285 to 848 s each on 16 vCPUs (AMD EPYC).", "melt and quench of the insulator on the channel with PET-MAD, 10 runs (279 atoms): 1,300 to 1,886 s each on 16 vCPUs (AMD EPYC).", "r²SCAN relaxation of the stack in the DFT code, 10 runs (375 atoms): 225 to 409 s each on 16 vCPUs (AMD EPYC)."]}